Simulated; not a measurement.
{"formula": "BS", "space_group": "R-3m", "property": "vacancy", "of": {"defect": "B vacancy", "charge": 0}, "method": {"name": "r²SCAN+rVV10 supercell, relaxed in a fixed cell", "program": "dft", "known_error": "In 25 pure metals the vacancy's energy was 0.3 eV from the measured one on average and up to 1.1 eV off, and five vacancies other than O's in compounds with a gap were 0.2 to 1.1 eV too low; no alloy or metallic compound was checked, and of magnetic compounds only two oxides, whose O vacancies were 0.3 and 0.9 eV too high."}, "notes": ["It is in a supercell of 72 atoms that repeats every 10.3 Å.", "In the compound the chemical potential of B is at most its element's, and wherever it is lower, the vacancy costs less by as much.", "This functional tends to spread holes that may really be localised, with a distortion and a deep level, and no starting structure was made to localise a single one.", "Only the neutral defect was calculated, though in a crystal with a gap a charged one may cost less.", "The remaining notes are on the crystal's structure and ground state.", "The gap in r²SCAN+rVV10 is typically 20 to 30% too narrow, by our tests."], "caution": "Some of these results are doubtful; see the notes after them.", "values": {"formation_energy_with_its_atom_put_in_its_element_eV": 2.51, "the_same_with_no_atom_moved_eV": 3.22, "element_as": "α-rhombohedral B (space group R-3m)", "change_of_net_moment_muB": null}, "structure": {"cell": {"a": 3.05, "c": 20.446}, "sites": [["B", "6c", 0, 0, 0.0415], ["S", "6c", 0, 0, 0.251]], "relaxed_in": "r²SCAN+rVV10", "starting_structure": "a calculated one from the Open Quantum Materials Database"}, "ground_state": {"method": "r²SCAN+rVV10", "program": "dft", "energy_above_hull_meV_per_atom": 0, "magnetic_order": "none"}, "notes_on_the_results": {"notes": ["In the unrelaxed cell, electrons or holes crowd the bands, for which our own rough estimate has taken 0.34 eV off. Without such corrections, relaxing gains 0.84 eV.", "Relaxing moves the nearest atoms: 1 B by 0.10 Å inwards; 3 S by between 0.47 Å inwards and 0.16 Å outwards. The distances that shorten by 0.4 Å or more, to under 3.6 Å, are 1 B–S from 3.08 to 2.12 Å and 2 S–S from 3.80 to 3.21 Å.", "It has no moment in this cell, where both spins share an odd number of electrons equally, though a lone vacancy would have at least one unpaired. The crystal's gap in r²SCAN+rVV10 is 2.23 eV, and the vacancy leaves 1.0 holes in the valence band or near it. Further empty levels lie down to about 0.2 eV under the conduction band. Electrons or holes crowd the band of so small a cell, and an estimate of that, 0.20 eV, has been taken off the energy. Even so, the vacancy's energy can lie 0.5 eV from a lone one's.", "A learned potential (PET-OMat) gave DFT its first guess. It also pushed the atoms around this vacancy to look for other minima, and the lowest that it reached in that way led DFT to the form that counts. Such a search can miss a still lower one. Two further starting structures for DFT had a new bond between two of the vacancy's anions, or one anion moved into the empty site. Those gave no clearly lower form. Also relaxed: the same site from its first guess, 0.17 eV higher (its largest move is B's 0.32 Å)."]}, "run_times": {"this_property": ["The learned potential PET-OMat, relaxations of a supercell with a vacancy (71 atoms, 1 defect position): 75 s on 16 vCPUs (AMD EPYC).", "r²SCAN+rVV10 relaxation in a fixed cell, 6 runs (8 k-points): from 19 s (71 atoms, 6 steps) to 34 s (71 atoms, 8 steps) on 16 vCPUs (AMD EPYC), summing to 2.5 min.", "r²SCAN+rVV10 single point, 12 runs (71 atoms): from 7 s (8 k-points) to 31 s (8 k-points, spin-polarised) on 16 vCPUs (AMD EPYC), summing to 4.5 min.", "r²SCAN+rVV10 single point, 2 runs (4 atoms): 5 s (486 k-points) and 5 s (144 k-points) on 4 vCPUs (AMD EPYC).", "Together these used 2.2 vCPU-hours.", "Its runs, timed or not, include those on the perfect crystal, but not any shared ones behind its element's energy."]}}